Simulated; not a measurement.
{"material": "amorphous Ge₀.₆Mg₀.₄O₁.₃₇N₀.₁₅ on SiGe₃", "family": "amorphous insulators on silicon, germanium and other cubic channels", "design": {"channel": "SiGe3", "host": "Ge", "guest": "Mg", "share": 0.4, "nitrogen": 0.1}, "what": "one periodic stack of amorphous Ge₀.₆Mg₀.₄O₁.₃₇N₀.₁₅ and SiGe₃(001), with two interfaces", "formula": "Mg23Ge98N10O92Si24", "method": "A stack is periodic, with two abrupt interfaces on SiGe₃(001), and has no native oxide, interlayer, hydrogen or fixed charge. The insulator has just enough extra anions to take the electrons of the faces' cut bonds. The channel is an unstrained, ordered cell of eight atoms, and not a random alloy. The insulator was melted and quenched between the faces by the learned potential PET-MAD, with every mass set to 25 u, under restraints that keep the channel whole, its back bonds free of anions, the anions apart and the film unpolarised. Then r²SCAN relaxed it for up to about eight steps at one k-point, with the channel's inner planes held, and lined up the two sides by the potentials at their atoms. The insulator's edges are medians over 6 cells of the glass alone, which PET-MAD quenched and r²SCAN relaxed. They are from PBE0 with 1/ε∞ of exact exchange, in one snapshot of PET-MAD's zero-point and 300 K vibrations. The channel's edges are HSE06's at r²SCAN's lattice, with the valence edge raised as spin–orbit coupling raises r²SCAN's. The code is our DFT code, but for the channel's lattice and spin–orbit shift and the glass's ε∞, which are VASP's.", "check_against_measurements": {"summary": "This method failed its check, against internal photoemission from one group on 12 channels and photoemission from seven groups on silicon. Between channels, a change in the insulator's conduction edge over the channel's valence edge was 0.68 eV off (root mean square), where 0.5 was allowed and predicting no change gives 0.70. A change of insulator was 0.69 eV off for electrons, against 0.64, and 0.87 for holes, against 0.92. Without silica, both were about twice as far off as predicting no change. Against internal photoemission, the conduction edges of insulators other than silica lay 0.5 eV too low on silicon, on average, and 0.5 eV too high on germanium. Barriers for holes were 0.7 eV too high on average, and Al₂O₃'s and HfO₂'s on silicon 0.9 to 2.3 eV too high. Nine of the alloy channels weren't compared, SiGe among them. The channel's gap, which the barrier for electrons subtracts, is unchecked, as are the density, the permittivity and the bonds.", "properties": {}}, "caveats": ["The potential feels no long-range field, and it sets where the ions near the interface end up, and so the interface's dipole. Melting eight pairs again in r²SCAN moved their mean barriers by up to 0.7 eV, and the standard errors leave that out.", "A stack has a gap if r²SCAN gives it over 0.3 eV at its one k-point. The others are averaged in, and the mean is unsound if they are the majority.", "By our own rule, a cell is partly crystallised if its cations' strongest Bragg peak is over half a perfect crystal's. Glassy ones have 0.15 to 0.4 of it, and some lie between.", "The hybrid's gaps of these glasses can miss those of real films by about 2 eV either way. Silica's is 9.9 eV against a measured 8.9 (Afanas'ev and Stesmans, 2000)."], "this_stack": {"electron_barrier_ev": 1.242, "hole_barrier_ev": 3.44, "r2scan_gap_at_one_k_point_ev": 0.879}, "mean_of_all_stacks": {"electron_barrier_ev": 1.176, "hole_barrier_ev": 3.507, "percent_with_a_gap": 50.0}, "partly_crystallised": false, "strongest_bragg_peak_of_the_cations": 0.173, "mean_atom_of_the_channel_faces": {"bonds_to_insulator_anions": 2.125, "bonds_to_insulator_cations": 0.25, "bonds_along_the_face": 0.0, "share_with_under_four_bonds": 0.062}, "largest_force_left_ev_angstrom": 0.215, "quench_ps": 14.7, "structure_from_learned_potential": {"lattice_angstrom": [[11.229, 0.0, 0.0], [0.0, 11.229, 0.0], [0.0, 0.0, 33.275]], "sites_fractional": [["Ge", 0.9887, 0.9836, 0.4134], ["Ge", 0.2855, 0.2697, 0.4203], ["Ge", 0.0027, 0.5116, 0.4291], ["Ge", 0.222, 0.7413, 0.4207], ["Ge", 0.5147, 0.0269, 0.4274], ["Ge", 0.7169, 0.2203, 0.4269], ["Ge", 0.4975, 0.4812, 0.4181], ["Ge", 0.7685, 0.7801, 0.4211], ["Ge", 0.3811, 0.12, 0.3776], ["Ge", 0.3703, 0.6227, 0.3819], ["Ge", 0.8593, 0.1242, 0.3793], ["Ge", 0.8653, 0.6173, 0.382], ["Si", 0.1251, 0.3776, 0.3851], ["Si", 0.1255, 0.873, 0.3736], ["Si", 0.632, 0.3657, 0.3785], ["Si", 0.6237, 0.8904, 0.3813], ["Si", 0.2497, 0.0011, 0.3369], ["Si", 0.2453, 0.4979, 0.3398], ["Si", 0.7469, 0.9975, 0.3365], ["Si", 0.7455, 0.4966, 0.3383], ["Ge", 0.9999, 0.2515, 0.3412], ["Ge", 0.9952, 0.7432, 0.3375], ["Ge", 0.5025, 0.2503, 0.3368], ["Ge", 0.5014, 0.7533, 0.341], ["Ge", 0.1264, 0.1236, 0.2953], ["Ge", 0.3736, 0.3764, 0.2953], ["Ge", 0.1264, 0.6236, 0.2953], ["Ge", 0.3736, 0.8764, 0.2953], ["Ge", 0.6264, 0.1236, 0.2953], ["Ge", 0.8736, 0.3764, 0.2953], ["Ge", 0.6264, 0.6236, 0.2953], ["Ge", 0.8736, 0.8764, 0.2953], ["Ge", 0.0014, 0.9986, 0.2522], ["Ge", 0.2486, 0.2514, 0.2522], ["Ge", 0.0014, 0.4986, 0.2522], ["Ge", 0.2486, 0.7514, 0.2522], ["Ge", 0.5014, 0.9986, 0.2522], ["Ge", 0.7486, 0.2514, 0.2522], ["Ge", 0.5014, 0.4986, 0.2522], ["Ge", 0.7486, 0.7514, 0.2522], ["Ge", 0.3736, 0.1236, 0.21], ["Ge", 0.3736, 0.6236, 0.21], ["Ge", 0.8736, 0.1236, 0.21], ["Ge", 0.8736, 0.6236, 0.21], ["Si", 0.1264, 0.3764, 0.21], ["Si", 0.1264, 0.8764, 0.21], ["Si", 0.6264, 0.3764, 0.21], ["Si", 0.6264, 0.8764, 0.21], ["Si", 0.2486, 0.9986, 0.1687], ["Si", 0.2486, 0.4986, 0.1687], ["Si", 0.7486, 0.9986, 0.1687], ["Si", 0.7486, 0.4986, 0.1687], ["Ge", 0.0014, 0.2514, 0.1687], ["Ge", 0.0014, 0.7514, 0.1687], ["Ge", 0.5014, 0.2514, 0.1687], ["Ge", 0.5014, 0.7514, 0.1687], ["Ge", 0.1264, 0.1236, 0.1265], ["Ge", 0.3736, 0.3764, 0.1265], ["Ge", 0.1264, 0.6236, 0.1265], ["Ge", 0.3736, 0.8764, 0.1265], ["Ge", 0.6264, 0.1236, 0.1265], ["Ge", 0.8736, 0.3764, 0.1265], ["Ge", 0.6264, 0.6236, 0.1265], ["Ge", 0.8736, 0.8764, 0.1265], ["Ge", 0.0041, 0.9982, 0.0838], ["Ge", 0.2487, 0.2498, 0.0817], ["Ge", 0.0048, 0.4984, 0.0815], ["Ge", 0.2485, 0.7517, 0.081], ["Ge", 0.4983, 0.0025, 0.0802], ["Ge", 0.7487, 0.2496, 0.0821], ["Ge", 0.4999, 0.5034, 0.0818], ["Ge", 0.7577, 0.7441, 0.083], ["Ge", 0.3655, 0.1256, 0.0328], ["Ge", 0.3663, 0.617, 0.0351], ["Ge", 0.8757, 0.119, 0.0401], ["Ge", 0.8839, 0.6226, 0.0358], ["Si", 0.1531, 0.3972, 0.04], ["Si", 0.1443, 0.8992, 0.0414], ["Si", 0.6359, 0.3866, 0.0411], ["Si", 0.6399, 0.8786, 0.0439], ["Si", 0.2534, 0.0298, 0.9749], ["Si", 0.2971, 0.5046, 0.9716], ["Si", 0.7696, 0.9731, 0.9975], ["Si", 0.7625, 0.489, 0.9937], ["Ge", 0.9924, 0.2857, 0.0139], ["Ge", 0.9977, 0.7904, 0.0022], ["Ge", 0.4854, 0.2946, 0.9992], ["Ge", 0.5387, 0.7344, 0.0029], ["O", 0.3732, 0.5856, 0.7617], ["Ge", 0.2837, 0.2581, 0.8261], ["O", 0.8604, 0.2965, 0.6657], ["Ge", 0.4665, 0.3417, 0.6503], ["Ge", 0.1231, 0.7356, 0.8391], ["O", 0.6007, 0.5593, 0.4486], ["O", 0.7376, 0.927, 0.5768], ["O", 0.6269, 0.9913, 0.8054], ["Ge", 0.214, 0.7665, 0.9371], ["N", 0.6144, 0.6682, 0.7379], ["Ge", 0.7051, 0.7084, 0.6938], ["O", 0.5499, 0.2545, 0.9524], ["Mg", 0.8336, 0.8944, 0.5001], ["Ge", 0.4278, 0.4295, 0.5613], ["Ge", 0.6395, 0.6711, 0.9307], ["O", 0.8113, 0.2259, 0.9061], ["O", 0.1765, 0.0902, 0.6111], ["O", 0.1671, 0.8742, 0.816], ["O", 0.2339, 0.6143, 0.8377], ["O", 0.0926, 0.0397, 0.4482], ["Ge", 0.9053, 0.1688, 0.791], ["Ge", 0.1005, 0.1678, 0.7172], ["O", 0.6682, 0.1892, 0.5753], ["Mg", 0.2102, 0.9323, 0.5803], ["O", 0.8037, 0.5932, 0.8066], ["O", 0.112, 0.7449, 0.6946], ["O", 0.7803, 0.6797, 0.9095], ["Mg", 0.0659, 0.6913, 0.489], ["Ge", 0.5056, 0.8946, 0.811], ["N", 0.1935, 0.3208, 0.868], ["Mg", 0.37, 0.6212, 0.8846], ["Ge", 0.571, 0.1096, 0.6864], ["O", 0.889, 0.8805, 0.4404], ["O", 0.0476, 0.2244, 0.5032], ["N", 0.6359, 0.3794, 0.8685], ["O", 0.4631, 0.0143, 0.6668], ["O", 0.8921, 0.1207, 0.6034], ["Mg", 0.6448, 0.224, 0.7664], ["Mg", 0.9024, 0.2982, 0.6041], ["Mg", 0.5596, 0.0971, 0.9335], ["Ge", 0.6888, 0.7003, 0.7851], ["O", 0.3198, 0.3208, 0.5508], ["O", 0.8062, 0.4486, 0.5958], ["Mg", 0.8606, 0.583, 0.8679], ["O", 0.5875, 0.2491, 0.6648], ["Ge", 0.0838, 0.5333, 0.614], ["O", 0.234, 0.0885, 0.7113], ["O", 0.6502, 0.8213, 0.6616], ["Mg", 0.3176, 0.8917, 0.498], ["O", 0.8595, 0.3216, 0.5405], ["Mg", 0.4583, 0.8463, 0.6485], ["O", 0.8304, 0.278, 0.4595], ["Ge", 0.7707, 0.9333, 0.8184], ["O", 0.5203, 0.4057, 0.6039], ["Mg", 0.9067, 0.8105, 0.904], ["O", 0.2211, 0.7903, 0.8846], ["Ge", 0.9806, 0.6638, 0.6951], ["O", 0.4189, 0.895, 0.7674], ["Mg", 0.4251, 0.7384, 0.7408], ["Ge", 0.7754, 0.0829, 0.5687], ["O", 0.8907, 0.0184, 0.8031], ["O", 0.2098, 0.6114, 0.6305], ["O", 0.7256, 0.7591, 0.4731], ["O", 0.2949, 0.898, 0.9572], ["O", 0.2151, 0.7764, 0.4719], ["Ge", 0.9532, 0.7596, 0.575], ["O", 0.2949, 0.1521, 0.9444], ["O", 0.5136, 0.709, 0.5105], ["O", 0.3709, 0.5745, 0.5615], ["O", 0.4274, 0.4341, 0.9717], ["O", 0.7886, 0.8175, 0.7832], ["O", 0.5318, 0.3902, 0.5239], ["O", 0.957, 0.5459, 0.7337], ["Mg", 0.2199, 0.2605, 0.5968], ["Ge", 0.2547, 0.9765, 0.8417], ["O", 0.0589, 0.7686, 0.9513], ["Mg", 0.2994, 0.0829, 0.6542], ["Mg", 0.7803, 0.0332, 0.9045], ["O", 0.7732, 0.8919, 0.8681], ["O", 0.0536, 0.2207, 0.9251], ["Ge", 0.4397, 0.7178, 0.558], ["O", 0.4245, 0.5042, 0.839], ["Ge", 0.9554, 0.5805, 0.7859], ["N", 0.2868, 0.6248, 0.9414], ["O", 0.6332, 0.1058, 0.8816], ["N", 0.9657, 0.5562, 0.6534], ["O", 0.9838, 0.5295, 0.4817], ["O", 0.0815, 0.3812, 0.6044], ["O", 0.435, 0.2584, 0.8383], ["Mg", 0.3647, 0.0583, 0.7495], ["O", 0.534, 0.5851, 0.9065], ["O", 0.1827, 0.0518, 0.8812], ["O", 0.7019, 0.0248, 0.9583], ["O", 0.6555, 0.6149, 0.9836], ["O", 0.7237, 0.0633, 0.6851], ["O", 0.2586, 0.3745, 0.7904], ["O", 0.3245, 0.8203, 0.551], ["Ge", 0.2368, 0.7399, 0.6607], ["O", 0.1093, 0.0305, 0.9666], ["N", 0.838, 0.065, 0.518], ["O", 0.9501, 0.7825, 0.523], ["O", 0.02, 0.6081, 0.5707], ["Ge", 0.0335, 0.3545, 0.8535], ["N", 0.5303, 0.7638, 0.5989], ["O", 0.5611, 0.7939, 0.9517], ["O", 0.0482, 0.168, 0.7672], ["O", 0.968, 0.2241, 0.8381], ["O", 0.4511, 0.4459, 0.6867], ["Mg", 0.8885, 0.4937, 0.5311], ["O", 0.2106, 0.0158, 0.5232], ["Mg", 0.9696, 0.4041, 0.6927], ["O", 0.5682, 0.7469, 0.8179], ["O", 0.2761, 0.1065, 0.8074], ["O", 0.9395, 0.4305, 0.8911], ["Ge", 0.8419, 0.1636, 0.6913], ["O", 0.8562, 0.7529, 0.7028], ["O", 0.7133, 0.5738, 0.6663], ["Ge", 0.6803, 0.8069, 0.6056], ["Ge", 0.1502, 0.1158, 0.49], ["Ge", 0.2059, 0.2714, 0.9221], ["Ge", 0.6394, 0.6337, 0.4934], ["O", 0.2724, 0.2026, 0.47], ["Ge", 0.8585, 0.3553, 0.9312], ["Ge", 0.3076, 0.5212, 0.8024], ["O", 0.7506, 0.214, 0.8146], ["Mg", 0.4205, 0.2793, 0.4974], ["Mg", 0.0191, 0.0287, 0.6265], ["N", 0.816, 0.7151, 0.6019], ["O", 0.8184, 0.2081, 0.7441], ["Mg", 0.5643, 0.4163, 0.9247], ["O", 0.0942, 0.6447, 0.4281], ["N", 0.893, 0.3779, 0.9834], ["O", 0.0403, 0.8675, 0.598], ["O", 0.372, 0.7359, 0.6868], ["O", 0.2721, 0.8717, 0.635], ["O", 0.0082, 0.4618, 0.8157], ["Ge", 0.5274, 0.3869, 0.8296], ["O", 0.1052, 0.3107, 0.7006], ["O", 0.9441, 0.9829, 0.9063], ["O", 0.0575, 0.6935, 0.7894], ["O", 0.8688, 0.8748, 0.9824], ["O", 0.4242, 0.947, 0.4585], ["Mg", 0.5117, 0.4955, 0.7355], ["O", 0.9834, 0.0871, 0.6874], ["O", 0.7278, 0.5558, 0.5254], ["O", 0.7328, 0.4526, 0.9433], ["O", 0.5681, 0.3844, 0.7787], ["Mg", 0.6741, 0.3585, 0.561], ["Ge", 0.0658, 0.0631, 0.9166], ["Ge", 0.816, 0.5697, 0.6266], ["N", 0.594, 0.1479, 0.4516], ["Ge", 0.7016, 0.2359, 0.8647], ["O", 0.4059, 0.933, 0.8504], ["O", 0.21, 0.3999, 0.9512], ["O", 0.9921, 0.7043, 0.8664], ["Ge", 0.888, 0.2104, 0.5046], ["O", 0.3961, 0.3741, 0.4431], ["O", 0.5235, 0.1336, 0.7369], ["O", 0.3445, 0.2515, 0.639]]}, "structure_after_r2scan": {"lattice_angstrom": [[11.229, 0.0, 0.0], [0.0, 11.229, 0.0], [0.0, 0.0, 33.275]], "sites_fractional": [["Ge", 0.994, 0.9836, 0.4141], ["Ge", 0.2837, 0.2718, 0.4203], ["Ge", 0.0031, 0.5157, 0.4271], ["Ge", 0.2208, 0.7433, 0.4207], ["Ge", 0.5138, 0.0278, 0.4267], ["Ge", 0.7168, 0.2264, 0.4265], ["Ge", 0.4954, 0.4861, 0.4157], ["Ge", 0.7735, 0.7809, 0.4205], ["Ge", 0.3781, 0.1207, 0.378], ["Ge", 0.3684, 0.6276, 0.3816], ["Ge", 0.8606, 0.1242, 0.3814], ["Ge", 0.865, 0.6177, 0.3812], ["Si", 0.1246, 0.379, 0.3856], ["Si", 0.126, 0.8742, 0.3733], ["Si", 0.632, 0.3698, 0.3783], ["Si", 0.6275, 0.8918, 0.3824], ["Si", 0.25, 0.0019, 0.3363], ["Si", 0.2455, 0.4992, 0.3395], ["Si", 0.7489, 0.9992, 0.3369], ["Si", 0.7457, 0.4971, 0.3373], ["Ge", 0.9998, 0.2516, 0.3413], ["Ge", 0.996, 0.7439, 0.3371], ["Ge", 0.5024, 0.2504, 0.3368], ["Ge", 0.5036, 0.7558, 0.3407], ["Ge", 0.1264, 0.1236, 0.2953], ["Ge", 0.3736, 0.3764, 0.2953], ["Ge", 0.1264, 0.6236, 0.2953], ["Ge", 0.3736, 0.8764, 0.2953], ["Ge", 0.6264, 0.1236, 0.2953], ["Ge", 0.8736, 0.3764, 0.2953], ["Ge", 0.6264, 0.6236, 0.2953], ["Ge", 0.8736, 0.8764, 0.2953], ["Ge", 0.0014, 0.9986, 0.2522], ["Ge", 0.2486, 0.2514, 0.2522], ["Ge", 0.0014, 0.4986, 0.2522], ["Ge", 0.2486, 0.7514, 0.2522], ["Ge", 0.5014, 0.9986, 0.2522], ["Ge", 0.7486, 0.2514, 0.2522], ["Ge", 0.5014, 0.4986, 0.2522], ["Ge", 0.7486, 0.7514, 0.2522], ["Ge", 0.3736, 0.1236, 0.21], ["Ge", 0.3736, 0.6236, 0.21], ["Ge", 0.8736, 0.1236, 0.21], ["Ge", 0.8736, 0.6236, 0.21], ["Si", 0.1264, 0.3764, 0.21], ["Si", 0.1264, 0.8764, 0.21], ["Si", 0.6264, 0.3764, 0.21], ["Si", 0.6264, 0.8764, 0.21], ["Si", 0.2486, 0.9986, 0.1687], ["Si", 0.2486, 0.4986, 0.1687], ["Si", 0.7486, 0.9986, 0.1687], ["Si", 0.7486, 0.4986, 0.1687], ["Ge", 0.0014, 0.2514, 0.1687], ["Ge", 0.0014, 0.7514, 0.1687], ["Ge", 0.5014, 0.2514, 0.1687], ["Ge", 0.5014, 0.7514, 0.1687], ["Ge", 0.1264, 0.1236, 0.1265], ["Ge", 0.3736, 0.3764, 0.1265], ["Ge", 0.1264, 0.6236, 0.1265], ["Ge", 0.3736, 0.8764, 0.1265], ["Ge", 0.6264, 0.1236, 0.1265], ["Ge", 0.8736, 0.3764, 0.1265], ["Ge", 0.6264, 0.6236, 0.1265], ["Ge", 0.8736, 0.8764, 0.1265], ["Ge", 0.0043, 0.998, 0.0844], ["Ge", 0.2491, 0.2485, 0.083], ["Ge", 0.0023, 0.4991, 0.0823], ["Ge", 0.2483, 0.7516, 0.081], ["Ge", 0.4987, 0.0033, 0.0811], ["Ge", 0.7482, 0.2496, 0.0825], ["Ge", 0.4983, 0.5039, 0.0818], ["Ge", 0.7585, 0.7436, 0.0835], ["Ge", 0.3718, 0.1319, 0.0337], ["Ge", 0.3673, 0.6201, 0.0339], ["Ge", 0.8763, 0.1176, 0.0406], ["Ge", 0.8859, 0.625, 0.0359], ["Si", 0.1538, 0.3971, 0.0424], ["Si", 0.1479, 0.9023, 0.0417], ["Si", 0.6364, 0.3894, 0.0419], ["Si", 0.6413, 0.8798, 0.0452], ["Si", 0.2489, 0.0368, 0.9809], ["Si", 0.3103, 0.5248, 0.9691], ["Si", 0.7725, 0.971, 0.9996], ["Si", 0.7638, 0.4892, 0.9959], ["Ge", 0.9914, 0.2891, 0.0192], ["Ge", 0.0031, 0.7926, 0.0033], ["Ge", 0.4881, 0.302, 0.9986], ["Ge", 0.5439, 0.7377, 0.0029], ["O", 0.369, 0.5809, 0.7646], ["Ge", 0.2787, 0.2556, 0.8317], ["O", 0.8507, 0.2807, 0.6676], ["Ge", 0.4516, 0.3333, 0.6541], ["Ge", 0.1206, 0.7437, 0.8371], ["O", 0.5917, 0.5573, 0.4502], ["O", 0.7295, 0.9216, 0.5781], ["O", 0.6217, 0.991, 0.8101], ["Ge", 0.2219, 0.7832, 0.937], ["N", 0.6071, 0.669, 0.7405], ["Ge", 0.6971, 0.7053, 0.6962], ["O", 0.5518, 0.2571, 0.9525], ["Mg", 0.8352, 0.8907, 0.4999], ["Ge", 0.3965, 0.4206, 0.564], ["Ge", 0.6535, 0.6752, 0.932], ["O", 0.8134, 0.2287, 0.9087], ["O", 0.1671, 0.0776, 0.6162], ["O", 0.1661, 0.8827, 0.8159], ["O", 0.2411, 0.6315, 0.8393], ["O", 0.1065, 0.0303, 0.4479], ["Ge", 0.8999, 0.1657, 0.7945], ["Ge", 0.0928, 0.1473, 0.7209], ["O", 0.6835, 0.1927, 0.5814], ["Mg", 0.204, 0.9277, 0.5818], ["O", 0.7995, 0.598, 0.807], ["O", 0.1027, 0.737, 0.6957], ["O", 0.7973, 0.6791, 0.9135], ["Mg", 0.0626, 0.6915, 0.4883], ["Ge", 0.5012, 0.8928, 0.8147], ["N", 0.1903, 0.3254, 0.8729], ["Mg", 0.393, 0.6336, 0.8835], ["Ge", 0.5608, 0.1026, 0.6896], ["O", 0.8946, 0.878, 0.441], ["O", 0.0431, 0.2204, 0.4967], ["N", 0.6366, 0.381, 0.87], ["O", 0.4568, 0.0037, 0.6698], ["O", 0.892, 0.1045, 0.6045], ["Mg", 0.6372, 0.2143, 0.7703], ["Mg", 0.8641, 0.2819, 0.605], ["Mg", 0.5622, 0.0966, 0.9363], ["Ge", 0.6847, 0.7029, 0.787], ["O", 0.2621, 0.3523, 0.567], ["O", 0.779, 0.4394, 0.5997], ["Mg", 0.8757, 0.5846, 0.8701], ["O", 0.5755, 0.2426, 0.6676], ["Ge", 0.0722, 0.5282, 0.6157], ["O", 0.2251, 0.0659, 0.7157], ["O", 0.6452, 0.8174, 0.6632], ["Mg", 0.3166, 0.894, 0.4987], ["O", 0.871, 0.3163, 0.5428], ["Mg", 0.4516, 0.8368, 0.6507], ["O", 0.8196, 0.2832, 0.4631], ["Ge", 0.7652, 0.932, 0.8237], ["O", 0.4961, 0.3978, 0.6065], ["Mg", 0.9164, 0.8151, 0.9076], ["O", 0.211, 0.8224, 0.8851], ["Ge", 0.9712, 0.6546, 0.6976], ["O", 0.4155, 0.8902, 0.771], ["Mg", 0.4176, 0.7347, 0.7435], ["Ge", 0.7754, 0.074, 0.5699], ["O", 0.8862, 0.0204, 0.8126], ["O", 0.2014, 0.6008, 0.6325], ["O", 0.7286, 0.7565, 0.4723], ["O", 0.2988, 0.9143, 0.9579], ["O", 0.2169, 0.7747, 0.4725], ["Ge", 0.9453, 0.7493, 0.5763], ["O", 0.2855, 0.1697, 0.9516], ["O", 0.5183, 0.7223, 0.5116], ["O", 0.3736, 0.5743, 0.5577], ["O", 0.4344, 0.4429, 0.9681], ["O", 0.782, 0.8227, 0.7862], ["O", 0.5001, 0.3588, 0.5295], ["O", 0.9591, 0.539, 0.7361], ["Mg", 0.1971, 0.2534, 0.6087], ["Ge", 0.2491, 0.9682, 0.85], ["O", 0.0673, 0.7744, 0.9523], ["Mg", 0.2912, 0.0657, 0.6586], ["Mg", 0.7825, 0.0335, 0.9076], ["O", 0.7709, 0.888, 0.8732], ["O", 0.0497, 0.2312, 0.9311], ["Ge", 0.4372, 0.7176, 0.5579], ["O", 0.4232, 0.5042, 0.842], ["Ge", 0.9514, 0.5833, 0.7867], ["N", 0.3026, 0.6451, 0.9379], ["O", 0.6366, 0.1061, 0.8845], ["N", 0.9528, 0.5553, 0.6545], ["O", 0.9782, 0.5304, 0.4796], ["O", 0.0556, 0.3727, 0.6183], ["O", 0.4308, 0.2603, 0.8431], ["Mg", 0.3544, 0.0519, 0.7551], ["O", 0.5509, 0.5918, 0.9056], ["O", 0.1838, 0.0654, 0.8858], ["O", 0.7043, 0.0258, 0.961], ["O", 0.6585, 0.6174, 0.9848], ["O", 0.7128, 0.0549, 0.6879], ["O", 0.2492, 0.3759, 0.7966], ["O", 0.3222, 0.8211, 0.5517], ["Ge", 0.2289, 0.7306, 0.6626], ["O", 0.1054, 0.0373, 0.9709], ["N", 0.8329, 0.0616, 0.5185], ["O", 0.9467, 0.776, 0.5244], ["O", 0.0106, 0.5962, 0.5719], ["Ge", 0.0335, 0.3608, 0.8574], ["N", 0.5232, 0.7593, 0.6006], ["O", 0.5707, 0.7974, 0.9519], ["O", 0.0407, 0.1528, 0.7705], ["O", 0.9686, 0.2355, 0.8385], ["O", 0.4371, 0.4405, 0.6895], ["Mg", 0.8764, 0.4826, 0.5256], ["O", 0.2095, 0.0184, 0.5246], ["Mg", 0.9876, 0.3801, 0.6792], ["O", 0.5649, 0.7452, 0.8213], ["O", 0.2749, 0.1042, 0.8138], ["O", 0.9454, 0.4324, 0.8969], ["Ge", 0.8334, 0.1516, 0.6952], ["O", 0.848, 0.7448, 0.7072], ["O", 0.7011, 0.5713, 0.6687], ["Ge", 0.673, 0.8018, 0.607], ["Ge", 0.1548, 0.1164, 0.4895], ["Ge", 0.2013, 0.2865, 0.9279], ["Ge", 0.6359, 0.6373, 0.4931], ["O", 0.2782, 0.2049, 0.4704], ["Ge", 0.8641, 0.3544, 0.9355], ["Ge", 0.3034, 0.522, 0.8064], ["O", 0.749, 0.2157, 0.8175], ["Mg", 0.4637, 0.2588, 0.4841], ["Mg", 0.0117, 0.0131, 0.6303], ["N", 0.8063, 0.7074, 0.6027], ["O", 0.8091, 0.1935, 0.7476], ["Mg", 0.57, 0.4218, 0.9257], ["O", 0.0903, 0.651, 0.4279], ["N", 0.8897, 0.3785, 0.988], ["O", 0.0342, 0.8543, 0.6002], ["O", 0.3632, 0.7273, 0.6894], ["O", 0.2659, 0.8608, 0.6365], ["O", 0.9958, 0.4834, 0.8254], ["Ge", 0.5252, 0.3852, 0.8323], ["O", 0.1059, 0.2877, 0.7027], ["O", 0.9474, 0.9903, 0.9086], ["O", 0.0559, 0.6952, 0.7892], ["O", 0.8728, 0.875, 0.9832], ["O", 0.4274, 0.9548, 0.4612], ["Mg", 0.5036, 0.4896, 0.7378], ["O", 0.9729, 0.0712, 0.6911], ["O", 0.7169, 0.5503, 0.525], ["O", 0.737, 0.4545, 0.9458], ["O", 0.5608, 0.3777, 0.781], ["Mg", 0.6407, 0.3564, 0.5695], ["Ge", 0.0664, 0.0733, 0.921], ["Ge", 0.8024, 0.5629, 0.6285], ["N", 0.5875, 0.1574, 0.4499], ["Ge", 0.7025, 0.2378, 0.8679], ["O", 0.4044, 0.9273, 0.8549], ["O", 0.2111, 0.4234, 0.9531], ["O", 0.9963, 0.7142, 0.8672], ["Ge", 0.8862, 0.2074, 0.5054], ["O", 0.4001, 0.3733, 0.4402], ["O", 0.5141, 0.1263, 0.7402], ["O", 0.3338, 0.2358, 0.6457]]}, "definitions": "The barrier for holes is the channel's valence edge less the insulator's, and that for electrons is the insulator's conduction edge less the channel's. By our own rule, the glass's valence edge passes over one filled level for every 20 anions, which in oxides usually puts it 0.2 to 0.7 eV under the highest, and with nitrogen can put it further. Its conduction edge passes over up to as many empty levels that are spread over fewer than ten atoms.", "run_times": ["r²SCAN and HSE06 on the channel's crystal in our DFT code (8 atoms): 227 s on 16 vCPUs (AMD EPYC).", "melt, quench and vibrations of the glass with PET-MAD, 6 runs (121 atoms): 3,193 to 3,471 s each on 4 vCPUs (AMD EPYC).", "r²SCAN relaxation of the glass in our DFT code, 6 runs (121 atoms): 292 to 993 s each on 16 vCPUs (AMD EPYC, Intel Xeon).", "levels of the glass in our DFT code, once with HSE06 and twice with dielectric-dependent PBE0, 6 runs (121 atoms): 410 to 2,894 s each on 16 vCPUs (AMD EPYC, Intel Xeon).", "melt and quench of the insulator on the channel with PET-MAD, 10 runs (247 atoms): 771 to 1,704 s each on 16 vCPUs (AMD EPYC, Intel Xeon).", "r²SCAN relaxation of the stack in our DFT code, 10 runs (247 atoms): 193 to 1,068 s each on 16 vCPUs (Intel Xeon)."]}